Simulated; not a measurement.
{"formula": "Y2FeRh5B2", "space_group": "P4/mbm", "property": "magnetic ground state among collinear orders", "method": {"name": "r²SCAN", "program": "dft", "known_error": "On metals of V to Ni other than oxides and halides in our tests, it told rightly whether a magnet has a net moment or is an antiferromagnet in 82 of 96, made strong magnets' net moments 14% too large on average, and gave moments to 13 of 22 that have no magnetic order. Its competing phases and elements may have used any of our builds. Put on one zero, their energies agreed within 0.13 meV per atom in nine of ten, but about one magnetic run in fifty ended in another state."}, "notes": ["The moments are spins alone, and a site's is that within a sphere whose radius is about 0.4 of its atom's shortest bond.", "A label such as Rh1 counts that element's sites, in the structure's order.", "Moments that are too large can reverse the polarisation's sign, as they do in iron.", "r²SCAN puts the magnetic metals Cr, Fe and Co too low in energy beside many of their compounds, so one that has been made can seem unstable, most of all where that element is among its competing phases.", "In our tests r²SCAN made most magnetic metals' net moments too large, a few by over half. A weak moment can be several times too large, and even a large one may not be real."], "caution": "Some of these results are doubtful; see the notes after them.", "structure": {"cell": {"a": 9.463, "c": 3.152}, "sites": [["Y", "4g", 0.1759, 0.6759, 0], ["Fe", "2a", 0, 0, 0], ["Rh", "2c", 0, 0.5, 0.5], ["Rh", "8j", 0.0692, 0.2185, 0.5], ["B", "4g", 0.378, 0.878, 0]], "relaxed_in": "r²SCAN", "starting_structure": "a calculated one from the Alexandria database"}, "values": {"magnetic_order": "ferromagnetic", "kind_of_order_is_decided_in_this_method": true, "net_moment_μB_per_formula_unit": 4.61, "magnetisation_T": 0.38, "site_moments_μB": {"Y": -0.04, "Fe": 3.53, "Rh1": 0.1, "Rh2": 0.32}, "spin_polarisation_at_fermi_level_percent": -17, "list_of_orders": [{"order": "parallel spins", "energy_meV_per_magnetic_atom": 0}, {"order": "spins opposed in none of the Fe–Fe pairs at 3.15 Å and half at 6.69 Å", "energy_meV_per_magnetic_atom": 48}, {"order": "spins opposed in none of the Fe–Fe pairs at 3.15 Å and all at 6.69 Å", "energy_meV_per_magnetic_atom": 69}, {"order": "spins opposed in half of the Fe–Fe pairs at 3.15 Å and none at 6.69 Å", "energy_meV_per_magnetic_atom": 79}, {"order": "spins opposed in all of the Fe–Fe pairs at 3.15 Å and none at 6.69 Å", "energy_meV_per_magnetic_atom": 118}]}, "ground_state": {"method": "r²SCAN", "program": "dft", "energy_above_hull_meV_per_atom": 33}, "notes_on_the_results": {"notes": ["By their coarse meshes of k-points, the list's energies can be several meV off.", "The polarisation is averaged over about 0.1 eV, and is negative since it favours the minority spin.", "This is the lowest state found from nine collinear starts. The list's distances and energies, per Fe, are from rougher runs with fewer k-points, on the structure relaxed from parallel spins. With the two compared states relaxed and with the full k-points, the best other state lies 52 meV per Fe higher. The list leaves out further states, from +125 up."]}}